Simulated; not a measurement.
{"material": "amorphous Zn₆₄Sn₃₁In₅ oxide", "nominal_atomic_percent": {"In": 2.14, "O": 57.17, "Sn": 13.28, "Zn": 27.41}, "how_its_cells_were_made": "The learned potential PET-MAD-S 1.6 cooled 6 melts of about 98 atoms (starting temperature 3200 to 3800 K) at 71 to 83 K/ps, with its pressure corrected to DFT's, to 45% of their starting temperature, and then to 300 K in a few ps. VASP, in r²SCAN+rVV10 without spin, then relaxed each glass's atoms and volume at 0 K. Springs kept the hot anions from pairing. So fast a quench leaves more disorder than a real glass has, and the composition may really crystallise or unmix.", "cell": "Number 4 of 6. One cell's values scatter about the glass's.", "atoms_in_the_cell": {"In": 2, "O": 56, "Sn": 13, "Zn": 27}, "structure": {"method": "A learned potential's quench, last relaxed in r²SCAN+rVV10 by our DFT code.", "cubic_cell_side_angstrom": 10.527, "positions_angstrom": {"In": [[8.7, 5.39, 8.97], [8.29, 1.36, 8.15]], "O": [[3.38, 4.55, 4.33], [0.79, 0.13, 4.69], [4.5, 6.14, 2.07], [8.21, 5.41, 6.91], [8.44, 0.08, 4.7], [3.7, 1.98, 6.08], [1.93, 5.42, 0.03], [4.59, 5.54, 9.96], [3.06, 7.24, 5.72], [8.08, 9.95, 7.6], [9.69, 5.5, 4.14], [3.32, 8.74, 3.49], [6.62, 2.18, 6.96], [9.75, 7.14, 8.21], [5.09, 8.49, 10.25], [1.7, 6.43, 3.32], [1.47, 2.72, 0.01], [5.45, 9.85, 5.35], [0.93, 3.71, 2.47], [6.0, 3.28, 10.51], [7.73, 0.77, 1.51], [9.75, 8.62, 2.48], [4.11, 2.62, 8.83], [2.96, 0.4, 9.72], [2.13, 8.22, 0.85], [8.67, 2.73, 4.01], [6.15, 0.76, 9.7], [5.47, 7.02, 4.56], [2.86, 9.83, 6.76], [2.97, 0.81, 3.2], [7.94, 7.6, 5.31], [5.3, 4.77, 7.11], [10.47, 4.36, 9.01], [0.24, 8.31, 5.8], [6.4, 3.82, 2.38], [7.46, 6.23, 2.27], [2.33, 7.64, 8.56], [10.16, 6.39, 0.56], [4.68, 0.12, 1.36], [3.75, 2.91, 1.45], [5.63, 1.54, 3.84], [0.77, 0.41, 1.31], [9.37, 1.31, 9.93], [8.21, 8.95, 0.1], [2.5, 4.36, 7.63], [8.95, 3.95, 1.22], [1.21, 1.64, 7.93], [5.83, 7.57, 7.33], [6.33, 9.16, 2.58], [1.09, 2.99, 5.27], [7.17, 6.16, 10.14], [0.67, 5.4, 6.24], [0.37, 9.59, 9.13], [7.87, 3.43, 8.87], [9.44, 2.51, 6.74], [6.93, 4.65, 4.8]], "Sn": [[0.34, 4.32, 0.59], [1.09, 4.7, 4.19], [6.46, 6.14, 6.06], [4.52, 1.66, 0.08], [6.42, 9.82, 0.57], [8.19, 4.49, 3.14], [0.84, 0.92, 9.82], [9.63, 6.68, 6.08], [5.93, 5.15, 0.97], [5.93, 3.43, 8.46], [4.77, 10.24, 3.38], [3.67, 6.62, 3.85], [0.66, 3.47, 7.3]], "Zn": [[8.48, 7.27, 1.01], [3.09, 1.06, 7.73], [7.37, 9.48, 5.91], [2.34, 6.26, 7.2], [9.05, 8.9, 8.83], [3.76, 3.91, 6.17], [6.99, 7.65, 3.5], [2.02, 9.03, 5.04], [1.99, 2.13, 1.96], [1.23, 9.03, 7.52], [2.16, 9.79, 2.06], [3.25, 9.0, 9.81], [7.55, 1.23, 3.38], [0.65, 7.41, 2.02], [2.26, 1.37, 4.93], [5.63, 7.04, 9.13], [9.41, 10.25, 1.31], [5.46, 1.24, 5.81], [9.86, 9.36, 4.25], [4.38, 8.58, 6.49], [7.94, 2.44, 0.4], [3.31, 6.64, 0.66], [0.86, 7.1, 9.69], [4.71, 3.18, 3.14], [3.01, 4.18, 9.56], [7.91, 3.4, 5.89], [9.92, 1.5, 5.05]]}}, "density": {"method": "The volume that VASP's r²SCAN+rVV10 gave after the learned potential's quench.", "known_error": "It was 4% from the measured density (root mean square) in 45 oxide glasses and dense films.", "g_per_cm3": 6.31}, "thermal_conductivity": {"method": "Calculated by the harmonic theory of Allen and Feldman, in r²SCAN+rVV10 without spin, by our plane-wave PAW DFT code. That relaxed the cell's atoms again at its volume, to 0.003 eV/Å, and found its force constants by perturbation theory, at 500 eV and Γ. They were interpolated to 4×4×4 wavevectors, with the long-ranged forces of the Born charges. A mode's diffusivity sums its couplings to the others by the heat flux, and we gave that sum's delta function a Gaussian's standard deviation of 0.99 meV, which is four spacings of the lower half of the modes. The modes have Bose–Einstein statistics, and the structure is frozen at every temperature. Anharmonicity, the long free paths of sound waves, any electrons' heat and a film's interfaces are left out.", "known_error": "It usually reads low, and it failed its check on films. For about 55 bulk oxide glasses at room temperature, it gave a median 0.8 of the measured value, and 0.65 to 1.1 for eight in ten. About a quarter of those were measured as diffusivities, which we multiplied by our own heat capacities. For 19 oxide and nitride films the median was 0.8 too, but that range was 0.5 to 1.6, and it predicted the changes between one laboratory's films no better than assuming none. In–Zn and In–Ga–Zn oxides read 0.45 to 0.75, and no oxide of Hf or Zr could be checked. Other temperatures are nearly unchecked, and the cold values can be much lower still, as Si₃N₄'s was at 100 K.", "at_300_k_w_per_m_k": 0.853, "along_x_y_and_z_at_300_k_w_per_m_k": [0.868, 0.828, 0.863], "by_temperature_w_per_m_k": {"100 K": 0.477, "150 K": 0.63, "200 K": 0.734, "250 K": 0.804, "300 K": 0.853, "400 K": 0.912, "500 K": 0.944, "600 K": 0.962}}, "dielectric_response": {"method": "Perturbation theory in r²SCAN+rVV10 by our DFT code, on a shifted 2×2×2 mesh, with the ions' part from the harmonic modes at Γ. One soft mode can dominate that part in a cell.", "known_error": "These weren't themselves checked against measurements. In 356 oxide cells both constants were a median 2% above those of a method in VASP, whose static constant erred by about 25% against measured oxides. That one was 1.6 to 1.8 times too high for five of nine films with much La or Zr, and only 0.4 to 0.6 of the four highest measured constants, those of Nb₂O₅, SrTa₂O₆, LaLuO₃ and a bismuth borate.", "electronic_dielectric_constant": 4.38, "static_dielectric_constant": 15.6, "mean_born_charges_e": {"In": 3.26, "O": -2.11, "Sn": 4.06, "Zn": 2.18}}, "run_times": ["r²SCAN+rVV10 relaxation, perturbation theory with a field and Allen–Feldman sums in our DFT code (98 atoms): 507 s on 16 vCPUs (AMD EPYC)."]}